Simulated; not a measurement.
{"formula": "V4GaSiN2", "space_group": "P-6m2", "property": "Bader charges", "method": {"name": "r²SCAN, with Bader's analysis of the density", "program": "our DFT code", "known_error": "In our tests on over 100 crystals, our DFT code's and VASP's mean charges of an element differed by 0.01 e in the median, and by about 0.3 e at most, in perchlorates, where our DFT code's match a calculation with all the electrons."}, "notes": ["Sites are numbered by element in the order of the structure's list, and are given only where an element's atoms differ by 0.05 e or more.", "A Bader charge is not an oxidation state: in a salt it's usually smaller, and in an alloy it also counts how the atoms share the space.", "Our own script averages the atoms' charges, and gives any maximum of the density on a bond between two like atoms of a non-metal or metalloid to those atoms.", "Electrons between the atoms, as in an electride, count as an atom's unless the density has a maximum there."], "caution": "The crystal's structure or ground state is in some doubt; see the notes after the results.", "values": {"mean_charges_e": {"V": 1.21, "Ga": -0.63, "Si": -0.81, "N": -1.7}, "charges_of_unlike_sites_e": {"V1": 1.24, "V2": 1.18}, "mean_basin_volumes_Å3": {"V": 9.4, "Ga": 17.4, "Si": 16.9, "N": 9.7}}, "structure": {"cell": {"a": 2.873, "c": 12.75}, "sites": [["V", "2g", 0, 0, 0.3461], ["V", "2h", "1/3", "2/3", 0.1669], ["Ga", "1a", 0, 0, 0], ["Si", "1d", "1/3", "2/3", 0.5], ["N", "2i", "2/3", "1/3", 0.2555]], "relaxed_in": "r²SCAN", "starting_structure": "a calculated one from the Open Quantum Materials Database"}, "ground_state": {"method": "r²SCAN", "program": "our DFT code", "energy_above_hull_meV_per_atom": 92, "magnetic_order": "antiferromagnetic"}, "notes_on_the_results": {"notes": ["The remaining notes are on the crystal's structure and ground state.", "DFT often gives a metal weak moments that the real one lacks, so this one's may not be real.", "In its magnetic order, a distortion strains the crystal by up to 0.6% and shifts atoms by up to 0.01 Å, which is averaged out in the structure that is given."]}, "run_times": {"this_property": ["Our DFT code, r²SCAN single point with Bader charges (16 atoms, 648 k-points, spin-polarised): 80 s on 16 vCPUs (AMD EPYC)."]}}